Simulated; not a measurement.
{"formula": "RbUGeO5", "space_group": "C2/c", "property": "effective masses", "method": {"name": "r²SCAN+U without spin–orbit coupling or phonons, as the bare bands' conductivity masses, averaged over each edge's carriers at 300 K", "program": "The DFT code and BoltzTraP2 26.3.1"}, "notes": ["A carrier's mass is the harmonic mean over directions.", "The distance to the next band is the least at one k-point, among the states within 0.1 eV of the edge.", "The moments are held in their order, which a real crystal may have lost at 300 K. Another order, even of nearly the same energy, can halve or double a heavy mass.", "Values are capped at 50 mₑ. A heavier mass is only rough, and the interpolation's noise can make it far too light.", "These masses can depend strongly on the U, and with the same U two codes differed by a quarter in one of our tests. Real carriers in such a crystal may hop as small polarons, which are left out.", "In reality an actinide's 5f bands are much changed by spin–orbit coupling and by correlation, which are left out, so the figures for any edge that is made of them are only a rough guide.", "Coordinates of k are in the reciprocal axes of the conventional cell.", "The remaining notes are on the crystal's structure and ground state.", "The ground state's moments on uranium are the spins alone, without the orbital moments that spin–orbit coupling brings. The real moments on uranium, and their order, may be quite different, or they may vanish.", "In our tests on UO₂, CeO₂ and CeF₃, the gap in r²SCAN+U was about 1 to 3 eV too narrow (against the measured gaps in Chen and Kaltsoyannis, J. Phys. Chem. C 126, 11426, 2022; Lukens et al., Chemical Science, 2023; and Itoh et al., Journal of Luminescence, 2009).", "With spin–orbit coupling a gap in r²SCAN+U is usually too narrow, so it needn't be nearer the real one than the gap without.", "r²SCAN+U can choose the wrong magnetic order, or give one to a crystal that really has none."], "caution": "Some of these results are doubtful; see the notes after them.", "values": {"electron_mass_mₑ": 3.4, "electron_masses_by_direction_mₑ": {"along b": 2.2, "at 14° from a": 3.5, "at 14° from the normal to the ab plane": 8.0}, "electron_density_of_states_mass_mₑ": 6.5, "effective_density_of_conduction_states_at_300_K_per_cm3": 4.2e+20, "conduction_bottom_at": "zone-boundary point k = (0.5, 0.5, 0)", "distance_to_the_next_conduction_band_of_its_spin_eV": 0.07, "hole_mass_mₑ": "over 50", "hole_masses_by_direction_mₑ": {"along b": "over 50", "at 11° from c": "over 50", "at 11° from the normal to the bc plane": "over 50"}, "hole_density_of_states_mass_mₑ": 36, "effective_density_of_valence_states_at_300_K_per_cm3": 5.4e+21, "valence_top_at": "Γ", "distance_to_the_next_valence_band_of_its_spin_eV": 1.0}, "structure": {"cell": {"a": 7.438, "b": 9.825, "c": 8.009, "beta": 115.47}, "sites": [["Rb", "4e", 0, 0.3344, 0.25], ["U", "4a", 0, 0, 0], ["Ge", "4e", 0, 0.6895, 0.25], ["O", "4e", 0, 0.0593, 0.25], ["O", "8f", 0.0816, 0.2052, 0.617], ["O", "8f", 0.1955, 0.4187, 0.8923]], "relaxed_in": "r²SCAN+U (U = 1 eV on uranium)", "starting_structure": "a calculated one from the Alexandria database"}, "ground_state": {"method": "r²SCAN+U", "program": "dft", "energy_above_hull_meV_per_atom": 32, "magnetic_order": "antiferromagnetic"}, "notes_on_the_results": {"notes": ["The valence band comes within 0.02 eV of its top at the zone-boundary point k = (0.5, 0.5, 0) too.", "Holes, whose edge lies at Γ: 690 mₑ along b, 770 at 11° from c and 1500 at 11° from the normal to the bc plane, with a harmonic mean of 890. Their band comes within 0.02 eV of that edge at the zone-boundary point k = (0.5, 0.5, 0), where the gap counts as direct. Their density-of-states mass, with all bands and valleys, is 35.8 mₑ. At the edge's own wavevector, the next band of its spin lies 1.14 eV lower. Among the states within 0.1 eV of the edge, that vertical distance falls to about 1.00 eV."], "on_the_method": {"known_error": "We have no test on magnets or on bands as narrow as its electrons' and holes', whose masses depend strongly on the functional and the U, and whose real carriers often hop as small polarons."}}, "run_times": {"this_property": ["r²SCAN+U single point with band energies, 4 runs (16 atoms, 180 k-points, spin-polarised): from 35 s (bands at 123 k-points) to 1.9 min (bands at 320 k-points) on 16 vCPUs, summing to 5.1 min.", "BoltzTraP2, band interpolation and Boltzmann transport (16 atoms, 14 bands, 382 irreducible k-points): 7 s on 4 vCPUs (Intel Xeon).", "Together these used 83 vCPU-minutes."]}}